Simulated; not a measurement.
{"material": "A free film of polar orthorhombic (Pca2₁) HfO2 with (101) faces, 8 layers of cations thick, at its crystal's own lattice, with 3 × (O replaced by 2 F) on each face of the cell", "series": ["A free film of polar orthorhombic (Pca2₁) HfO2 with (101) faces, 8 layers of cations thick, at its crystal's own lattice, with both faces ended alike. What changes is the ending.", "A free film of HfO2 with faces that come from the fluorite cube's {110}, 8 layers of cations thick, at its crystal's own lattice, with 3 × (O replaced by 2 F) on each face of the cell. What changes is the phase and its face.", "A free film of polar orthorhombic (Pca2₁) HfO2 with (101) faces, 8 layers of cations thick, at its crystal's own lattice, with n × (O replaced by 2 F) on each face of the cell. What changes is the number n.", "A free film of a compound in the phase polar orthorhombic (Pca2₁) with (101) faces, 8 layers of cations thick, at its crystal's own lattice, with 3 × (O replaced by 2 F) on each face of the cell. What changes is the compound."], "method": "Plane-wave PAW DFT in VASP 6.6.1, with static nuclei and a 600 eV cutoff, on a neutral periodic film of Hf16O26F12 with 14 Å of vacuum and a dipole correction. It was cut from the crystal's r²SCAN+rVV10 structure (indexed on a cell of 5.225, 5.015 and 5.038 Å at 90.0°, 90.0° and 90.0°), with a face of 5.015 × 7.258 Å at 90.0°. Energies are on a 2×1 k-mesh that is shifted off Γ. Levels are on a 2×2 one with Γ, which can miss a band's edge, and so are HSE06's energies, as differences from r²SCAN+rVV10's. One-shot HSE06 is HSE06's energy and levels on r²SCAN+rVV10's orbitals, without self-consistency. There is no vibrational energy, substrate or electrode. The learned potential PET-MAD, with an electrostatic term of ours, relaxed 1707 arrangements of a face on 2 cuts of the crystal, with the inside held, and then 55 whole films. It also relaxed 8 starts made from the forms that like films take at another thickness or strain, in a smaller cell or in a like compound. With steps from PET-MAD, r²SCAN+rVV10 relaxed 8 structures, and this is the lowest that keeps the phase. The others ended +0.06, -0.07, +0.49, +0.67, +0.67, +1.00 and +1.55 eV from it. No larger cell was searched, and no other phase unless this film or a like one fell into it. Every atom was free, with no symmetry. The other functionals' values are single points on that structure and on its crystal's. By our own marks, a film keeps its phase if at most a twentieth of its middle layers' bonds break, as few are new, and as vectors they lie within 0.35 Å of the crystal's on average. A bond that moves by over 1.2 Å counts as broken.", "known_errors": ["We have no measured energy for this sort of ending.", "The crystals' ionisation energies in HSE06, one-shot or self-consistent, against 9 from photoemission on oxides and GaN: 7% off on average (our mark is 10%), and 3 are too large in size; the changes between them are 71% off (mark 50%), and 24 of 27 go the right way. This missed our marks.", "A search with twice the effort, from another seed, found a lower form, by over 0.02 J/m², in 3 of 34 films with an ending or moved ions that keep their phase. The largest gain was 0.09 J/m², or 8% of their mean surface energy.", "The records give the forms so found, but a film with no such start may have missed as much.", "In PBEsol, Quantum ESPRESSO's energies for each area differ from VASP's by 1.1% on average, in 82 of our bare films.", "On average over the 348 of our bare HfO2 films that had both, one-shot HSE06 differs from self-consistent HSE06 by 0.3% in the energy for each area, +0.05 eV (+0.6%) in the ionisation energy and +0.13 eV (+2.5%) in the gap.", "Another code, our DFT code, with its own PAW files, puts the polar, antipolar and tetragonal crystals' r²SCAN+rVV10 energies over the monoclinic's within 2.1 meV per cation of VASP's, and within 3.5%."], "doubts": ["Some of these results are doubtful; see the notes after them."], "thickness_at_the_crystal's_density_nm": 1.45, "r²SCAN+rVV10_phase": "Of the 73 bonds that its middle has as cut, it has broken 0, and it has made 0 new. As vectors they lie 0.17 Å from the crystal's. The coordination there is 6.5. So it keeps its phase. It is only metastable, as another film that was found lies 0.07 eV a cell (4 meV per cation) lower in r²SCAN+rVV10, at the same lattice. Of the 81 bonds that that one's middle has as cut, it has broken 6, and it has made 3 new. As vectors they lie 0.52 Å from the crystal's. The coordination there is 6.3. So it has left its phase, as it was cut. Of the compound's crystals that we calculated, each turned and strained to fit, the nearest to its middle is tetragonal (P4₂/nmc), with the atoms a root-mean-square 0.31 Å off, and the next is cubic P-43m (the rhombohedral R3m phase before any strain), at 0.37 Å. That is no close fit.", "energies": {"about": "The film's energy over that of its crystal and the gases, for the area of its two faces, so it's their mean. The cell takes up 12 HF and gives off 6 H2O, as free molecules at 0 K.", "excess_energy_J_per_m2": {"r²SCAN+rVV10": -0.88, "r²SCAN": -1.063, "PBEsol": -0.836, "LDA": -0.943, "one-shot HSE06": -0.921}, "the_compound's_usual_phase": "monoclinic (P2₁/c)", "the_film's_energy_over_that_phase's_crystal_and_the_gases_meV_per_cation": {"r²SCAN+rVV10": -205.0, "r²SCAN": -240.2, "PBEsol": -177.3, "LDA": -219.2, "one-shot HSE06": -189.7}, "its_own_crystal's_part_of_that_meV_per_cation": {"r²SCAN+rVV10": 44.8, "r²SCAN": 61.7, "PBEsol": 60.0, "LDA": 48.6, "one-shot HSE06": 71.9}, "coverage": "8.24 × (O replaced by 2 F) per nm²", "energy_of_the_change_from_the_bare_film_eV": {"for": "each (O replaced by 2 F)", "r²SCAN+rVV10": -2.46, "r²SCAN": -2.394, "PBEsol": -2.124, "LDA": -2.385, "one-shot HSE06": -2.16, "methods_agree_on_the_sign": "yes"}}, "r²SCAN+rVV10_stress": {"about": "The film's stress beyond its crystal's, as the mean of its two faces. It's positive where a face would shrink, and x is along the cell's first axis.", "excess_stress_N_per_m": {"xx": 0.29, "yy": -0.17, "xy": -0.57}}, "r²SCAN+rVV10_polarisation": {"the_crystal's_bound_charge_by_formal_charges": "0.91 e on each face of the cell (40 μC/cm²), positive on the bottom", "cations'_mean_shift_against_the_anions_along_x_y_and_the_normal_A": {"in_the_crystal": [0.0, -0.199, -0.207], "in_the_film's_middle": [-0.013, -0.184, -0.079]}, "about_that_shift": "The film's is the crystal's, plus the mean change in each middle cation's offset from the centre of the 8 anions that are its nearest in the unstrained crystal.", "that_shift_in_the_middle_along_the_crystal's_as_percent_of_it": 64}, "levels_eV": {"the_top's_vacuum_over_the_bottom's": {"r²SCAN+rVV10": 2.9, "r²SCAN": 2.9, "PBEsol": 2.66, "LDA": 2.64}, "about_the_edges": "Against the vacuum beside each face. The film's own edges are its last filled and first empty levels, wherever in the film they lie. The crystal's edges are those of the bulk, placed by the mean potential at the middle layers' cations, so they leave out surface states and confinement.", "the_film's_own_edges": {"r²SCAN+rVV10": {"top": {"ionisation_energy": 9.86, "electron_affinity": 6.17}, "bottom": {"ionisation_energy": 6.96, "electron_affinity": 3.27}, "gap": 3.69}, "one-shot HSE06": {"top": {"ionisation_energy": 10.63, "electron_affinity": 5.66}, "bottom": {"ionisation_energy": 7.72, "electron_affinity": 2.76}, "gap": 4.97}}, "the_crystal's_edges": {"r²SCAN+rVV10": {"top": {"ionisation_energy": 10.52, "electron_affinity": 5.61}, "bottom": {"ionisation_energy": 7.62, "electron_affinity": 2.71}, "gap": 4.91}, "one-shot HSE06": {"top": {"ionisation_energy": 11.27, "electron_affinity": 5.12}, "bottom": {"ionisation_energy": 8.37, "electron_affinity": 2.22}, "gap": 6.15}}, "change_in_the_crystal's_ionisation_energy_from_the_bare_film_as_the_faces'_mean": {"r²SCAN+rVV10": 2.29, "one-shot HSE06": 2.29, "methods_agree_on_the_sign": "yes"}}, "r²SCAN+rVV10_structure": {"about": "Coordinations are Hoppe's effective ones, with their weighted bond lengths. An anion's charge is Bader's, with its hydrogens'. A face's anions are those down to 1.2 Å under its outer layer of cations.", "space_group_within_0.05_A": "P1", "its_cut_leaves_two_like_faces": false, "the_crystal": {"coordination": 6.8, "bond_A": 2.131, "bader_charge_e": 2.66, "anions": ["4 O on 3 cations at 2.10 Å, -1.32 e", "4 O on 4 cations at 2.17 Å, -1.34 e"]}, "layers_of_cations_from_the_top": {"coordination": [6.5, 6.9, 6.3, 6.5, 6.6, 6.7, 6.9, 6.1], "bond_A": [2.076, 2.123, 2.113, 2.118, 2.124, 2.12, 2.131, 2.066], "bader_charge_e": [2.76, 2.71, 2.66, 2.66, 2.66, 2.67, 2.7, 2.71]}, "each_face's_anions_and_any_foreign_ones_inside": {"top": ["1 F on 1 cation at 1.88 Å, -0.65 e", "5 F on 2 cations at 2.11 Å, -0.73 e", "1 O on 3 cations at 2.09 Å, -1.30 e", "1 O on 4 cations at 2.18 Å, -1.34 e"], "bottom": ["1 F on 1 cation at 1.90 Å, -0.69 e", "3 F on 2 cations at 2.11 Å, -0.73 e", "1 F on 3 cations at 2.25 Å, -0.78 e", "1 O on 2 cations at 1.96 Å, -1.25 e", "1 O on 3 cations at 2.12 Å, -1.31 e", "1 O on 4 cations at 2.18 Å, -1.34 e"], "inside": ["1 F on 3 cations at 2.25 Å, -0.80 e"]}, "cell_A": [[5.015, 0.0, 0.0], [0.0, 7.258, 0.0], [0.0, 0.0, 31.7]], "fractional_positions": {"F": "0.3178 0.5162 0.7785; 0.8871 0.6542 0.7289; 0.9349 0.3005 0.7220; 0.4308 0.2364 0.7203; 0.4084 0.7490 0.7122; 0.9350 0.9687 0.6917; 0.9315 0.9053 0.3783; 0.4282 0.5266 0.3195; 0.8313 0.5327 0.2770; 0.5628 0.2481 0.2619; 0.5636 0.8261 0.2591; 0.0724 0.0728 0.2215", "Hf": "0.2363 0.4928 0.7209; 0.7227 0.2175 0.6702; 0.7259 0.7431 0.6696; 0.2590 0.4697 0.6134; 0.2706 0.9989 0.6069; 0.7401 0.7294 0.5592; 0.7285 0.2608 0.5478; 0.2549 0.9892 0.4987; 0.2634 0.5239 0.4917; 0.7374 0.2451 0.4400; 0.7180 0.7776 0.4339; 0.2603 0.5079 0.3841; 0.2970 0.0461 0.3715; 0.7556 0.3154 0.3187; 0.7426 0.7567 0.3186; 0.2895 0.0328 0.2699", "O": "0.5259 0.4726 0.6696; 0.0329 0.5572 0.6609; 0.5096 0.9936 0.6572; 0.0563 0.2147 0.6325; 0.4661 0.7179 0.6112; 0.9435 0.8325 0.6093; 0.5328 0.2562 0.6046; 0.9489 0.4792 0.5715; 0.5333 0.9822 0.5530; 0.0592 0.0990 0.5488; 0.4744 0.5089 0.5462; 0.0556 0.7456 0.5170; 0.4656 0.2400 0.4940; 0.9383 0.3595 0.4893; 0.5246 0.7696 0.4889; 0.9306 0.0026 0.4589; 0.5289 0.5033 0.4372; 0.0661 0.6339 0.4333; 0.4647 0.0237 0.4295; 0.0659 0.2600 0.3997; 0.4743 0.7649 0.3759; 0.5435 0.2859 0.3746; 0.9075 0.5446 0.3526; 0.5831 0.0310 0.3227; 0.1147 0.2011 0.3151; 0.0988 0.8502 0.3040"}}, "notes_on_the_results": {"doubts": ["By formal charges, the crystal's polarisation and any moved ions leave over 11 μC/cm² on each face. So its energy and stress include those of the field and the changed polarisation throughout it, and aren't its faces' own.", "It lies on another cut of the crystal than the one that breaks the fewest bonds, on which it ended higher or left its phase. Its cut leaves part of a rumpled layer on each face, so each of its layers here joins parts of two. Like films may lie on either cut, and a difference between them can be mainly due to that.", "The bare film that its change counts from lies on another cut of the crystal, so that change includes rearranging the film from one cut to the other.", "The bare film that its change counts from is only metastable, 0.27 J/m² over one that has left the phase, in r²SCAN+rVV10.", "No barrier towards the lower film was calculated, so this one may only rest on a shoulder on the way there."]}, "run_times": ["a crystal's r²SCAN+rVV10 relaxation in VASP, with steps from PET-MAD, 6 runs (12 atoms): 264 to 519 s each on 8 vCPUs (AMD EPYC).", "a search of the faces with the learned potential PET-MAD, 6 runs (48 to 54 atoms): 254 to 537 s each on 16 vCPUs (AMD EPYC, Intel Xeon).", "a film's r²SCAN+rVV10 relaxation in VASP, with steps from PET-MAD, 12 runs (48 to 54 atoms): 435 to 1,755 s each on 16 vCPUs (AMD EPYC, Intel Xeon).", "relaxations with the learned potential PET-MAD, 7 runs (48 to 54 atoms): 36 to 105 s each on 8 vCPUs (AMD EPYC, Intel Xeon).", "a film's single points in VASP, in r²SCAN+rVV10, r²SCAN, PBEsol and the LDA, with Bader's charges by critic2, 2 runs (48 to 54 atoms): 699 to 1,359 s each on 16 vCPUs (AMD EPYC).", "a film's one-shot HSE06 single point in VASP, after one in r²SCAN+rVV10, 2 runs (48 to 54 atoms): 461 to 743 s each on 16 vCPUs (Intel Xeon).", "a crystal's single points in VASP, in r²SCAN+rVV10, r²SCAN, PBEsol and the LDA, with Bader's charges by critic2, 2 runs (12 atoms): 183 to 257 s each on 8 vCPUs (AMD EPYC).", "a crystal's one-shot HSE06 single point in VASP, after one in r²SCAN+rVV10, 3 runs (12 atoms): 124 to 227 s each on 8 vCPUs (AMD EPYC).", "a crystal's r²SCAN+rVV10 relaxation in VASP, with steps from PET-MAD, 3 runs (12 to 24 atoms): 415 to 482 s each on 16 vCPUs (AMD EPYC).", "a crystal's single points in VASP, in r²SCAN+rVV10, r²SCAN, PBEsol and the LDA, with Bader's charges by critic2 (12 atoms): 176 s on 16 vCPUs (AMD EPYC).", "a film's HSE06 single point in VASP, after one in r²SCAN+rVV10 (48 atoms): 3,034 s on 32 vCPUs (Intel Xeon).", "a crystal's HSE06 single point in VASP, after one in r²SCAN+rVV10 (12 atoms): 751 s on 32 vCPUs (AMD EPYC).", "a molecule's r²SCAN+rVV10 relaxation in VASP, and its single points in the other functionals, 2 runs (2 to 3 atoms): 457 to 496 s each on 16 vCPUs (AMD EPYC)."]}